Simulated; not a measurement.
{"formula": "BaAu3As", "space_group": "I4mm", "property": "Mössbauer parameters", "of": {"nucleus": "197Au"}, "method": {"name": "r²SCAN", "program": "dft", "known_error": "Those of linear gold(I) were 11 to 38% too small, and those of square-planar gold(III) up to 1.9 mm/s off, most of all where the measured one is near zero."}, "notes": ["Spin–orbit coupling is left out, which can move the gradients at and beside Au. In our tests it moved some heavy elements' by next to nothing, and Bi's in Bi₂Se₃ by over half.", "The line was fitted to shifts from −1.47 to +2.45 mm/s, so one outside that range may be further off."], "values": {"sites": {"Au1": {"isomer_shift_mm_per_s": null, "quadrupole_splitting_mm_per_s": -1.66, "Vzz_1e21_V_per_m2": -15.7, "asymmetry": 0, "Vzz_axis": "along c (towards a neighbouring As)"}, "Au2": {"isomer_shift_mm_per_s": null, "quadrupole_splitting_mm_per_s": -1.39, "Vzz_1e21_V_per_m2": -11.9, "asymmetry": 0.8, "Vzz_axis": "at right angles to c"}}}, "structure": {"cell": {"a": 4.72, "c": 10.591}, "sites": [["Ba", "2a", 0, 0, 0], ["Au", "2a", 0, 0, 0.3914], ["Au", "4b", 0, 0.5, 0.2437], ["As", "2a", 0, 0, 0.6352]], "relaxed_in": "r²SCAN", "starting_structure": "a calculated one from the Alexandria database"}, "ground_state": {"method": "r²SCAN", "program": "dft", "energy_above_hull_meV_per_atom": 62, "magnetic_order": "none"}, "notes_on_the_results": {"notes": ["The parameters are for atoms at rest. Velocities are for the γ ray of 77.3 keV. The splitting has the sign of eQVzz, for the ground level's tabulated quadrupole moment Q of +547 mb (Stone, IAEA, INDC(NDS)-0833, 2021). A site's number counts its element's sites in the structure's order.", "At Au1 the isomer shift comes out as +3.52 mm/s.", "At Au2 the isomer shift comes out as +1.76 mm/s.", "By Löwdin's projections in the DFT code, Au1's d orbitals hold 9.70 electrons, and dxy + dx²−y² − (dxz + dyz)/2 − dz² is +0.03, with z along the axis of Vzz; Au2's d orbitals hold 9.70 electrons, and dxy + dx²−y² − (dxz + dyz)/2 − dz² is +0.06, with z along the axis of Vzz. These counts move charge from anions to cations, so they compare only between sites with like neighbours, and to about 0.03 electron. A positive imbalance makes Vzz more positive, but uneven p orbitals, which aren't counted, often outweigh it.", "The isomer shift is against a source in Pt, from the density at the nucleus by a straight line that is fitted to the measured shifts of 12 sites. It misses those by nearly a fifth of their range, so the shift isn't given as a value."]}, "run_times": {"this_property": ["r²SCAN single point with electric field gradients (5 atoms, 3,456 k-points): 2.2 min on 4 vCPUs (Intel Xeon).", "r²SCAN single point with electric field gradients on a coarser k-mesh as a check (5 atoms, 1,600 k-points): 34 s on 4 vCPUs (Intel Xeon).", "r²SCAN single point (5 atoms, 864 k-points): 32 s on 4 vCPUs (AMD EPYC).", "Together these used 13 vCPU-minutes."]}}